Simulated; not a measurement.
{"formula": "AgAuH2F8", "space_group": "C2/m", "property": "effective masses", "method": {"name": "r²SCAN+rVV10 without spin–orbit coupling or phonons, as the bare bands' conductivity masses, averaged over each edge's carriers at 300 K", "program": "The DFT code and BoltzTraP2 26.3.1"}, "notes": ["A carrier's mass is the harmonic mean over directions.", "The distance to the next band is the least at one k-point, among the states within 0.1 eV of the edge.", "Spin–orbit coupling on its heavy atoms can change the masses markedly.", "Values are capped at 50 mₑ. A heavier mass is only rough, and the interpolation's noise can make it far too light.", "Coordinates of k are in the reciprocal axes of the conventional cell.", "The remaining notes are on the crystal's structure and ground state.", "r²SCAN+rVV10 puts Cu's and Ag's filled d levels too high, so such a compound's gap is typically 1 to 2 eV too narrow, and can close."], "caution": "Some of these results are doubtful; see the notes after them.", "values": {"electron_mass_mₑ": 2.4, "electron_masses_by_direction_mₑ": {"along c": 1.1, "along b": 3.0, "normal to the bc plane": "over 50"}, "electron_density_of_states_mass_mₑ": 5.6, "effective_density_of_conduction_states_at_300_K_per_cm3": 3.4e+20, "conduction_bottom_at": "zone-boundary point k = (0.5, 0.5, −0.5)", "distance_to_the_next_conduction_band_eV": 0.28, "hole_mass_mₑ": 16, "hole_masses_by_direction_mₑ": {"at 8° from c": 10, "at 8° from the normal to the bc plane": 23, "along b": 23}, "hole_density_of_states_mass_mₑ": 16, "effective_density_of_valence_states_at_300_K_per_cm3": 1.7e+21, "valence_top_at": "zone-boundary point k = (0.5, 0.5, 0)", "distance_to_the_next_valence_band_eV": 0.0}, "structure": {"cell": {"a": 7.904, "b": 5.395, "c": 6.971, "beta": 97.18}, "sites": [["Ag", "2a", 0, 0, 0], ["Au", "2c", 0, 0, 0.5], ["H", "4i", 0.3142, 0, 0.7937], ["F", "4i", 0.2437, 0, 0.5417], ["F", "4i", 0.3107, 0, 0.9289], ["F", "8j", -0.0054, 0.2328, 0.2891]], "relaxed_in": "r²SCAN+rVV10", "starting_structure": "a calculated one from the Alexandria database"}, "ground_state": {"method": "r²SCAN+rVV10", "program": "dft", "energy_above_hull_meV_per_atom": 53, "magnetic_order": "none"}, "notes_on_the_results": {"notes": ["Electrons, whose edge lies at the zone-boundary point k = (0.5, 0.5, −0.5): 1.08 mₑ along c, 3.03 along b and 92 normal to the bc plane, with a harmonic mean of 2.37. Their density-of-states mass, with all bands and valleys, is 5.64 mₑ. At the edge's own wavevector, the next band lies 0.46 eV higher. Among the states within 0.1 eV of the edge, that vertical distance falls to about 0.28 eV.", "HSE06 puts the valence top at zone-boundary point k = (1, 0, −0.5), so the holes' masses may differ from these.", "The gap of these bands, 0.89 eV, is well under HSE06's with spin–orbit coupling, 1.88, so their edges may be other states than the real ones, or have other shapes."], "on_the_method": {"known_error": "We have no test on bands as narrow as its holes', whose masses depend strongly on the functional, and whose real carriers often hop as small polarons."}}, "run_times": {"this_property": ["r²SCAN+rVV10 single point with band energies, 5 runs (12 atoms, 160 k-points): from 11 s (bands at 299 k-points) to 17 s (bands at 320 k-points) on 16 vCPUs, summing to 68 s.", "BoltzTraP2, band interpolation and Boltzmann transport (12 atoms, 4 bands, 624 irreducible k-points): 8 s on 4 vCPUs (Intel Xeon).", "Together these used 19 vCPU-minutes."]}}